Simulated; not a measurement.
{"formula": "AcSnSbO6", "space_group": "P-31c", "property": "Mössbauer parameters", "of": {"nucleus": "119Sn"}, "method": {"name": "r²SCAN", "program": "dft", "known_error": "In our tests its isomer shifts missed 27 measured ones by 0.12 mm/s on average, and its splittings were typically a quarter off, and too large for tin(II)."}, "notes": ["The parameters are for atoms at rest. Velocities are for the γ ray of 23.87 keV. The splitting has the sign of eQVzz, for the excited level's tabulated quadrupole moment Q of −132 mb (Stone, IAEA, INDC(NDS)-0833, 2021).", "The isomer shift is against CaSnO₃ or SnO₂, from the density at the nucleus by a straight line that is fitted to the measured shifts of 27 sites. How well it ranks similar crystals hasn't been tested.", "Spin–orbit coupling is left out, which can move the gradients at and beside Sn and Sb. In our tests it moved some heavy elements' by next to nothing, and Bi's in Bi₂Se₃ by over half.", "The remaining notes are on the crystal's structure and ground state.", "The gap in r²SCAN is typically 20 to 30% too narrow, by our tests."], "values": {"sites": {"Sn": {"isomer_shift_mm_per_s": 0.14, "quadrupole_splitting_mm_per_s": -0.35, "Vzz_1e21_V_per_m2": 4.19, "asymmetry": 0, "Vzz_axis": "along c"}}}, "structure": {"cell": {"a": 5.369, "c": 10.786}, "sites": [["Ac", "2b", 0, 0, 0], ["Sn", "2c", "1/3", "2/3", 0.25], ["Sb", "2d", "2/3", "1/3", 0.25], ["O", "12i", 0.0105, 0.3793, 0.6457]], "relaxed_in": "r²SCAN", "starting_structure": "a calculated one from the Alexandria database"}, "ground_state": {"method": "r²SCAN", "program": "dft", "energy_above_hull_meV_per_atom": 0, "magnetic_order": "none"}, "notes_on_the_results": {"notes": ["By Löwdin's projections, Sn's valence shell holds 0.81 s and 1.46 p electrons, of which the p orbital along the axis of Vzz holds 0.47 electrons, and the two across it 0.49 each on average. These counts move charge from anions to cations, so they compare only between sites with like neighbours, and to about 0.03 electron. In our tests an imbalance of under 0.2 electron followed the gradient poorly. In a few test crystals an s electron was worth about +3.6 mm/s of shift, and a p electron −0.4."]}, "run_times": {"this_property": ["r²SCAN single point with electric field gradients (18 atoms, 196 k-points): 17 s on 4 vCPUs (Intel Xeon).", "r²SCAN single point (18 atoms, 196 k-points): 25 s on 4 vCPUs (Intel Xeon).", "Together these used 2.8 vCPU-minutes."]}}